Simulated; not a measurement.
{"formula": "Na2UZrN4", "space_group": "P2/m", "property": "orbital make-up of the electronic states", "method": {"name": "r²SCAN, with Löwdin's projections of the states", "program": "our DFT code", "known_error": "In our tests on 61 crystals, our DFT code and VASP agreed within 0.05 eV on a centre and 1 point on a share nine times in ten, but another choice of orbitals often changes a share by 10 to 60% of itself, and typically moves a centre by 0.1 eV, or by 0.3 for an early metal's d and 0.7 for a metal's p."}, "notes": ["Our DFT code projects the states on free atoms' orbitals, made orthogonal by Löwdin's method, and our own script averages over energy, so counts and shares are approximate.", "A shell's centre is the mean energy of the middle 80% of its filled states, over all its element's atoms, and its marks are the means around their 10% and 90% points. Its count includes its share of the bonds, so a formally empty shell has one too.", "What a shell has below the lowest energy that is counted, as in the 2s bands of N, O and F, is left out, so its count can be short.", "Energies are from the valence-band top, and states are counted down to −12 eV. A shell may have gaps between its marks, so its centre is a mean and needn't be a level. Weight in a distant band can pull a mark far out, and the centre too.", "In reality the 5f states of U are much changed by spin–orbit coupling and by correlation, which are left out, so their figures are only a rough guide.", "The shares of the highest filled and the lowest empty state are means over any states that are degenerate with them. Those within 0.3 eV can differ, since a flatter band nearby can outweigh that state.", "The rest of the states lies in shells that aren't named, such as most elements' outer s, or in no orbital, as between the atoms. Most metals' empty p shells aren't projected on, so their neighbours' counts and shares take in part of that weight.", "The d shell of U is wide enough to take in part of the neighbours' states, so its weight in the filled states can be too high.", "The remaining notes are on the crystal's structure and ground state.", "In our tests against measurement, r²SCAN bound U₂N₃ too strongly, by 0.12 to 0.15 eV per atom, though it had UN's formation energy right.", "The gap in r²SCAN is typically 20 to 30% too narrow, by our tests.", "With spin–orbit coupling a gap in r²SCAN is usually too narrow, so it needn't be nearer the real one than the gap without."], "values": {"filled_shells": {"U 6d": {"electrons_per_atom": 2.0, "centre_eV": -3.19, "lower_mark_eV": -4.3, "upper_mark_eV": -1.6}, "U 5f": {"electrons_per_atom": 2.6, "centre_eV": -1.69, "lower_mark_eV": -3.5, "upper_mark_eV": -0.7}, "Zr 4d": {"electrons_per_atom": 2.1, "centre_eV": -2.81, "lower_mark_eV": -6.0, "upper_mark_eV": -1.3}, "N 2p": {"electrons_per_atom": 4.0, "centre_eV": -2.2, "lower_mark_eV": -3.7, "upper_mark_eV": -0.7}}, "shares_within_0.3_eV_of_the_valence_band_top_percent": {"N 2p": 79, "U 5f": 14, "Zr 4d": 1, "U 6d": 1, "the rest": 6}, "shares_within_0.3_eV_of_the_conduction_band_bottom_percent": {"U 5f": 91, "Zr 4d": 4, "N 2p": 3, "the rest": 2}, "shares_of_the_highest_filled_state_percent": {"N 2p": 63, "U 5f": 29, "the rest": 8}, "shares_of_the_lowest_empty_state_percent": {"U 5f": 83, "Zr 4d": 11, "N 2p": 3, "the rest": 3}}, "structure": {"cell": {"a": 5.756, "b": 3.428, "c": 5.926, "beta": 108.19}, "sites": [["Na", "1a", 0, 0, 0], ["Na", "1e", 0.5, 0.5, 0], ["U", "1f", 0, 0.5, 0.5], ["Zr", "1g", 0.5, 0, 0.5], ["N", "2m", 0.2235, 0, 0.6892], ["N", "2n", 0.2613, 0.5, 0.313]], "relaxed_in": "r²SCAN", "starting_structure": "a calculated one from the Alexandria database"}, "ground_state": {"method": "r²SCAN", "program": "our DFT code", "energy_above_hull_meV_per_atom": 0, "magnetic_order": "none"}, "run_times": {"this_property": ["Our DFT code, r²SCAN single point with density of states (8 atoms, 200 k-points, 1,600-point k-mesh for the density of states): 25 s on 16 vCPUs (Intel Xeon)."]}}